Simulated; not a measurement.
{"formula": "BaSrAu2P2", "space_group": "P-3m1", "property": "Mössbauer parameters", "of": {"nucleus": "197Au"}, "method": {"name": "r²SCAN", "program": "dft", "known_error": "Those of linear gold(I) were 11 to 38% too small, and those of square-planar gold(III) up to 1.9 mm/s off, most of all where the measured one is near zero."}, "notes": ["Spin–orbit coupling is left out, which can move the gradients at and beside Au. In our tests it moved some heavy elements' by next to nothing, and Bi's in Bi₂Se₃ by over half.", "The line was fitted to shifts from −1.47 to +2.45 mm/s, so one outside that range may be further off."], "values": {"sites": {"Au": {"isomer_shift_mm_per_s": null, "quadrupole_splitting_mm_per_s": 5.84, "Vzz_1e21_V_per_m2": 55.1, "asymmetry": 0, "Vzz_axis": "along c"}}}, "structure": {"cell": {"a": 4.387, "c": 8.793}, "sites": [["Ba", "1a", 0, 0, 0], ["Sr", "1b", 0, 0, 0.5], ["Au", "2d", "1/3", "2/3", 0.2638], ["P", "2d", "1/3", "2/3", 0.7403]], "relaxed_in": "r²SCAN", "starting_structure": "a calculated one from the Open Quantum Materials Database"}, "ground_state": {"method": "r²SCAN", "program": "dft", "energy_above_hull_meV_per_atom": 1, "magnetic_order": "none"}, "notes_on_the_results": {"notes": ["The parameters are for atoms at rest. Velocities are for the γ ray of 77.3 keV. The splitting has the sign of eQVzz, for the ground level's tabulated quadrupole moment Q of +547 mb (Stone, IAEA, INDC(NDS)-0833, 2021).", "At Au the isomer shift comes out as +3.33 mm/s.", "By Löwdin's projections in the DFT code, Au's d orbitals hold 9.62 electrons, and dxy + dx²−y² − (dxz + dyz)/2 − dz² is −0.04, with z along the axis of Vzz. These counts move charge from anions to cations, so they compare only between sites with like neighbours, and to about 0.03 electron. A positive imbalance makes Vzz more positive, but uneven p orbitals, which aren't counted, often outweigh it.", "The isomer shift is against a source in Pt, from the density at the nucleus by a straight line that is fitted to the measured shifts of 12 sites. It misses those by nearly a fifth of their range, so the shift isn't given as a value."]}, "run_times": {"this_property": ["r²SCAN single point with electric field gradients (6 atoms, 3,087 k-points): 24 s on 4 vCPUs (AMD EPYC).", "r²SCAN single point with electric field gradients on a coarser k-mesh as a check (6 atoms, 1,800 k-points): 20 s on 4 vCPUs (Intel Xeon).", "r²SCAN single point (6 atoms, 726 k-points): 15 s on 4 vCPUs (AMD EPYC).", "Together these used 3.9 vCPU-minutes."]}}